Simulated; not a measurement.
{"formula": "Er2S3", "space_group": "Pnma", "property": "Bader charges", "method": {"name": "r²SCAN, with Bader's analysis of the density", "program": "our DFT code", "known_error": "In our tests on ten compounds of lanthanides with 4f in the core, our DFT code's charge on the lanthanide was 0.03 to 0.08 e higher than VASP's, and no other element's differed by more."}, "notes": ["A Bader charge is not an oxidation state: in a salt it's usually smaller, and in an alloy it also counts how the atoms share the space.", "Our own script averages the atoms' charges, and gives any maximum of the density on a bond between two like atoms of a non-metal or metalloid to those atoms.", "The remaining notes are on the crystal's structure and ground state.", "A real form can lie above another if it is made at high pressure or temperature. DFT can also misrank two forms, as r²SCAN puts rutile above anatase, and hcp Co above bcc.", "Er is calculated as trivalent, with its 4f electrons held in the core, so their moment and levels are left out. Its PAW file is pslibrary's, regenerated with an added f projector that was set by agreement with VASP."], "caution": "The crystal's structure or ground state is in some doubt; see the notes after the results.", "structure": {"cell": {"a": 10.512, "b": 3.818, "c": 10.408}, "sites": [["Er", "4c", 0.0105, 0.25, 0.1868], ["Er", "4c", 0.1917, 0.25, 0.5039], ["S", "4c", 0.1187, 0.25, 0.9443], ["S", "4c", 0.2733, 0.25, 0.1944], ["S", "4c", 0.4538, 0.25, 0.8729]], "relaxed_in": "r²SCAN", "starting_structure": "a calculated one from the Materials Project"}, "values": {"mean_charges_e": {"Er": 1.96, "S": -1.31}, "mean_basin_volumes_Å3": {"Er": 14.5, "S": 25.1}}, "ground_state": {"method": "r²SCAN", "program": "our DFT code", "energy_above_hull_meV_per_atom": 21, "magnetic_order_without_4f_moments": "none"}, "notes_on_the_results": {"notes": ["The remaining notes are on the crystal's structure and ground state.", "The crystal lies 21 meV per atom above another structure of this formula, one built by analogy with a form of Tm₂S₃, in space group Ia-3.", "At its size, the gap in r²SCAN is typically 20 to 40% too narrow, by our tests, and can be under half the real one."]}, "run_times": {"this_property": ["Our DFT code, r²SCAN single point with Bader charges (20 atoms, 90 k-points): 36 s on 4 vCPUs (AMD EPYC)."]}}